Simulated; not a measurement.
{"formula": "Ca3ScRhO6", "space_group": "R-3c", "property": "dielectric response", "method": {"name": "r²SCAN perturbation theory, at 0 K", "program": "dft", "known_error": "In our tests against measurements, in r²SCAN, electronic permittivities under 5, in transition metals' compounds, were typically 10% off (4 crystals), and static ones under 20 were 4% off (85, mostly measured at room temperature)."}, "notes": ["The indices and the reflectance, at normal incidence, hold well below the gap and above the vibrations, and the polarisability is by Clausius and Mossotti's relation. A single permittivity is a mean over directions, and the single index and the reflectance follow from the mean electronic permittivity. The principal indices are listed lowest first, and the birefringence is their spread.", "Tensors have x along a and y in the plane of a and b, and a Born tensor is that of the atom at its site's listed position, with a row for each direction of the field.", "The listed frequencies are harmonic, at Γ and transverse, with each degenerate set given once. Stability away from Γ wasn't calculated.", "The remaining notes are on the crystal's structure and ground state.", "In our tests on compounds of Rh, Ir, Pd, Pt or Au with oxygen or a halogen, the gap in r²SCAN was typically 30 to 50% narrower than HSE06's, which may itself be too wide."], "caution": "Some of these results are doubtful; see the notes after them.", "structure": {"cell": {"a": 9.237, "c": 10.813}, "sites": [["Ca", "18e", 0.3682, 0, 0.25], ["Sc", "6a", 0, 0, 0.25], ["Rh", "6b", 0, 0, 0], ["O", "36f", 0.0227, 0.1821, 0.382]], "relaxed_in": "r²SCAN", "starting_structure": "a guess, made by putting other elements into another crystal's structure, and relaxing or resizing it with learned potentials"}, "values": {"static_permittivity": 15.2, "electronic_permittivity": 4.6, "ionic_permittivity": 10.6, "refractive_index": 2.15, "principal_refractive_indices": [2.056, 2.056, 2.315], "birefringence": 0.259, "reflectance_below_the_gap": 0.133, "electronic_polarisability_Å3_per_formula_unit": 17.3, "static_permittivity_tensor": [[14.0, 0, 0], [0, 14.0, 0], [0, 0, 17.7]], "electronic_permittivity_tensor": [[4.23, 0, 0], [0, 4.23, 0], [0, 0, 5.36]], "born_charges_e": [{"site": "Ca", "mean": 2.63, "tensor": [[2.71, 0, 0], [0, 2.85, 0.32], [0, 0.2, 2.33]]}, {"site": "Sc", "mean": 3.52, "tensor": [[2.17, 0, 0], [0, 2.17, 0], [0, 0, 6.21]]}, {"site": "Rh", "mean": 1.27, "tensor": [[1.15, -0.05, 0], [0.05, 1.15, 0], [0, 0, 1.52]]}, {"site": "O", "mean": -2.11, "tensor": [[-1.62, 0.46, -0.14], [0.36, -2.27, 0.32], [-0.27, 0.45, -2.45]]}], "infrared_active_frequencies_cm-1": [149, 160, 180, 181, 209, 218, 226, 284, 317, 318, 356, 392, 400, 417, 531, 549, 593], "permittivity_that_each_adds": [0.06, 0.38, 0.84, 0.03, 4.31, 0.04, 0.97, 0.05, 0.01, 1.3, 0.01, 0.08, 1.3, 0.29, 0.26, 0.2, 0.52], "other_optical_frequencies_cm-1": [147, 154, 183, 183, 184, 197, 212, 216, 228, 262, 263, 282, 284, 298, 346, 380, 408, 441, 491, 525, 578, 592, 619, 628, 651], "highest_polar_longitudinal_frequency_cm-1": 681}, "ground_state": {"method": "r²SCAN", "program": "dft", "energy_above_hull_meV_per_atom": 0, "magnetic_order": "none"}, "notes_on_the_results": {"notes": ["The k-mesh may be coarse for the vibrations. It wasn't refined further, since a small error in their forces would change the static permittivity by under 4%.", "Of the 10.6 that the ions add to the mean permittivity, 4.31 comes from the vibration at 209 cm⁻¹ (kinetic energy 54% Ca, 30% Rh and 14% O), 1.30 from that at 400 cm⁻¹ (73% O, 15% Rh and 12% Sc) and 1.30 from that at 318 cm⁻¹ (59% Sc, 19% O and 18% Rh). The lowest vibration that adds 0.1 or more is at 160 cm⁻¹ (82% Ca and 10% Sc), and adds 0.38. The polar vibrations' mean frequency, weighted by what each adds and taken over inverse squares, is 238 cm⁻¹.", "The lowest optical vibration's kinetic energy is 57% Ca, 22% Sc and 21% O, and the highest one's 100% O.", "The structure's symmetry forbids piezoelectricity."]}, "run_times": {"this_property": ["r²SCAN DFPT Γ-point phonons, permittivity and Born charges with their ground state (22 atoms, 54 k-points, further k-points of its own for the field's response): 43 s on 16 vCPUs (Intel Xeon)."]}}